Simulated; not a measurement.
{"material": "amorphous SiO₂/largely crystalline HfO₂ with an oxide layer of 50% Nd and 50% W", "family": "dipole layers between amorphous silica and largely crystalline hafnia", "design": {"dopant": "W", "codopant": "Nd", "share": 50}, "added_cations_1e14_per_cm2": {"Nd": 3.63, "W": 3.63}, "method": "Learned potentials made this structure. NEP89 quenched the two films, and PET-MAD relaxed them, and then, with every mass set to 25 u, melted the middle of the stack at 5000 K, held it at 3200 K for 4.5 ps, cooled it to 1400 K in 9 ps and then to 100 K, and relaxed it. r²SCAN in our DFT code at 500 eV (PAW, Γ point, dipole correction) then relaxed it for up to 12 steps, towards 0.12 eV/Å. Atoms tagged 0 stayed where the potentials put them, and those tagged 2 moved as one body. The undoped stacks' and crystalline oxides' values were calculated beforehand in our DFT code, with the same PAW files. A threshold shift is the vacuum step of a blank, which is the same stack with a layer of HfO₂, less this stack's. The learned potential is poor for open 4f shells, so it melted La in place of Nd, and only the DFT relaxation tells the two apart. There Nd is trivalent, with its 4f electrons held in the core, so their levels are left out of the gap.", "check_against_measurements": "This method missed its check: for six elements, differences between mean shifts were 0.32 V off, where 0.25 was allowed and predicting no change gives 0.44. That supports a large change's direction, and not its size. The other quantities are unchecked. No measured shift was compared for Nd. No measured shift was compared for W.", "limits": "There is no silicon channel, gate metal or fixed charge, and the layer was put at the interface by hand. The potentials have no explicit long-range electrostatics. PET-MAD's energies favour large dipoles more than r²SCAN's do, so it probably exaggerates differences between layers. The slab's free faces can set its gap. The melt's height is fixed by an assumed volume for each oxide, which the added thickness mostly repeats.", "note": "This is one small glass. Its step scatters from glass to glass by 0.6 to 1.2 V, depending on the layer, so only the mean of many is a prediction. A state's shares are as our DFT code divides it among the atoms, and another division would give other shares.", "caution": "Some of these results are doubtful; see the notes after them.", "zero_of_the_shifts": "The blank only adds HfO₂ to HfO₂, which should shift nothing, yet its vacuum step lies 0.26 ± 0.05 V from that of the stack with no layer, for an unknown cause. So the zero of these shifts is unsure by about that much, and those from the blank were mostly more negative than the measured ones.", "threshold_shift_of_all_cells_V": {"mean": -0.322, "standard_error": 0.081, "cells": 128, "mean_from_the_stack_with_no_layer": -0.058}, "r2SCAN": {"vacuum_step_hafnia_less_silica_eV": -1.972, "slab_gap_eV": 3.675, "highest_filled_state_shares": {"O": 0.96, "Si": 0.0, "Hf": 0.03, "Nd": 0.0, "W": 0.0}, "lowest_empty_state_shares": {"O": 0.4, "Si": 0.0, "Hf": 0.06, "Nd": 0.02, "W": 0.51}, "threshold_shift_V": 0.882, "largest_force_left_eV_per_angstrom": 1.218, "dopants": {"Nd": {"effective_coordination_number": 5.53, "oxygen_bond_angstrom": 2.397, "share_of_its_oxygens_on_Si": 0.32, "share_of_its_oxygens_on_Hf": 0.47}, "W": {"effective_coordination_number": 4.27, "oxygen_bond_angstrom": 1.826, "share_of_its_oxygens_on_Si": 0.16, "share_of_its_oxygens_on_Hf": 0.47}}, "Si_O_Si_bridges": 42, "oxygens_on_one_Si": 12, "O_O_bonds": 0}, "structure_from_the_learned_potentials": {"cell_angstrom": [10.5, 10.5, 30.0], "elements": "O O O Si O O Si Si O O O O O O Si O O Si Si O O O Si O O Si Si Si Si O O O Si Si O O O O O O O O O Si O Si O O O O O O Si Si Si O Si O Si O Si O O Si O Si Si O O O O O O O Hf Hf O O O Hf O O O Hf O Hf Hf O O O O Hf O Hf O O Hf O Hf O Hf O O Hf O Hf O O O O O O Hf O O O O Hf Hf Hf O O O O O Hf O Hf O O O Hf Hf Hf O O Hf O Hf O O O O O Nd O O O O O O Nd O W W O O O O O W O O O Nd O Nd O W O", "tags": "01010100010011000111100111110000001010000111001100110011100000001111001121211112211112222111111121111222212212222111221122211112121121122122112111111111111111111111111111", "positions_angstrom": [[1.491, 1.993, 8.827], [2.408, 3.931, 10.504], [9.067, 2.102, 5.321], [3.213, 8.044, 11.968], [9.126, 8.83, 7.478], [3.812, 9.276, 14.916], [10.117, 4.784, 8.202], [3.852, 3.66, 6.49], [1.049, 8.034, 7.545], [5.458, 3.488, 11.531], [8.272, 7.332, 5.478], [5.706, 0.946, 8.048], [6.757, 1.826, 10.038], [0.279, 10.204, 9.008], [5.2, 6.271, 7.104], [8.322, 10.027, 5.283], [3.523, 3.583, 8.05], [0.546, 1.102, 9.8], [9.602, 3.574, 10.917], [10.387, 3.818, 12.337], [7.493, 8.054, 11.425], [2.605, 4.09, 5.577], [10.39, 8.672, 8.481], [9.782, 2.074, 10.253], [8.051, 3.924, 11.236], [5.359, 1.981, 10.913], [5.997, 7.504, 11.206], [6.658, 4.529, 11.83], [1.323, 4.971, 5.952], [8.034, 4.657, 5.674], [4.728, 7.453, 6.098], [4.507, 6.543, 8.552], [7.152, 0.854, 8.799], [3.943, 8.838, 6.394], [5.46, 8.354, 9.918], [4.949, 4.838, 6.4], [10.09, 4.673, 9.796], [9.481, 3.463, 7.498], [6.614, 1.457, 5.602], [8.233, 0.871, 7.58], [0.058, 4.29, 5.212], [7.654, 9.985, 9.559], [0.592, 10.025, 13.496], [4.072, 7.952, 9.184], [1.112, 4.947, 7.58], [1.286, 8.006, 5.933], [1.285, 0.799, 11.208], [3.993, 1.907, 10.02], [4.82, 10.1, 5.968], [6.773, 6.34, 7.365], [4.309, 6.092, 16.081], [9.648, 8.12, 9.846], [9.26, 3.594, 5.881], [5.319, 1.043, 6.457], [2.84, 2.877, 9.354], [2.958, 7.834, 10.354], [1.746, 0.239, 12.637], [9.29, 6.03, 7.563], [9.034, 8.709, 5.854], [0.013, 8.662, 5.204], [8.076, 6.075, 6.482], [2.578, 8.879, 5.544], [1.52, 6.485, 5.455], [8.101, 0.973, 5.957], [2.216, 7.088, 12.771], [6.416, 6.882, 18.903], [8.461, 9.027, 10.564], [5.048, 1.186, 18.312], [3.565, 8.89, 7.973], [4.25, 2.17, 6.061], [2.953, 9.612, 12.352], [2.665, 1.305, 13.471], [7.049, 5.225, 24.089], [7.252, 6.369, 17.632], [4.337, 5.462, 24.189], [4.882, 8.848, 20.583], [4.007, 4.374, 18.111], [2.417, 6.038, 19.282], [4.905, 1.318, 15.552], [4.454, 1.559, 24.228], [8.361, 0.11, 24.231], [6.105, 0.019, 20.769], [0.647, 1.439, 18.598], [9.115, 7.653, 20.663], [6.756, 3.13, 18.21], [7.119, 7.152, 23.403], [1.555, 3.418, 22.62], [5.416, 7.175, 24.622], [0.135, 3.342, 24.208], [1.71, 10.476, 16.371], [1.116, 10.125, 20.776], [10.054, 0.906, 20.269], [8.937, 1.245, 14.071], [2.123, 8.09, 19.622], [8.59, 1.037, 21.83], [9.236, 8.594, 14.694], [9.712, 8.932, 24.024], [9.306, 8.255, 17.394], [4.072, 4.85, 20.097], [0.898, 4.646, 17.855], [6.213, 1.791, 19.807], [8.178, 7.91, 24.796], [8.464, 6.035, 22.258], [9.328, 4.962, 23.783], [5.844, 1.809, 22.796], [4.907, 2.758, 17.071], [2.868, 1.969, 23.147], [5.048, 5.249, 22.374], [2.801, 2.418, 16.912], [2.483, 4.875, 23.626], [3.132, 10.351, 24.388], [8.636, 8.866, 22.314], [6.539, 3.731, 22.641], [1.663, 6.04, 15.395], [3.647, 9.651, 22.096], [7.372, 3.368, 20.883], [10.411, 6.622, 24.269], [4.327, 8.789, 23.858], [8.0, 4.305, 19.27], [8.254, 7.179, 15.999], [4.785, 3.509, 24.703], [5.645, 10.37, 24.349], [8.172, 3.149, 23.687], [4.841, 3.076, 20.53], [7.182, 7.843, 20.003], [0.589, 4.939, 19.752], [9.735, 3.365, 19.742], [9.539, 1.654, 23.566], [2.201, 7.818, 17.551], [0.36, 0.204, 24.176], [4.291, 5.12, 13.574], [4.424, 0.383, 13.87], [6.981, 10.469, 22.723], [2.456, 5.735, 17.185], [6.954, 9.56, 17.209], [3.03, 7.202, 24.084], [1.841, 0.073, 22.655], [0.653, 7.125, 20.828], [1.447, 6.68, 22.877], [5.952, 8.623, 22.455], [0.492, 1.748, 22.013], [0.227, 4.972, 22.214], [0.989, 8.648, 22.992], [9.521, 9.391, 19.609], [9.042, 3.666, 14.396], [3.456, 9.567, 19.379], [9.218, 5.944, 19.54], [7.058, 9.902, 13.755], [9.088, 9.944, 11.769], [3.536, 7.317, 20.988], [6.102, 5.502, 19.732], [4.376, 9.636, 17.112], [6.947, 4.711, 13.418], [1.21, 1.6, 16.879], [8.782, 10.053, 13.608], [5.963, 3.976, 15.741], [9.125, 5.587, 15.504], [6.186, 5.905, 11.096], [5.3, 0.94, 12.14], [5.095, 7.777, 18.675], [8.573, 9.914, 17.873], [8.194, 0.874, 19.105], [6.553, 6.949, 14.869], [9.462, 0.387, 16.743], [1.487, 8.253, 15.029], [4.807, 7.776, 12.298], [2.194, 4.7, 12.544], [2.213, 4.023, 20.797], [5.459, 5.481, 14.859], [0.281, 2.56, 15.707]]}, "structure_after_r2SCAN": {"cell_angstrom": [10.5, 10.5, 30.0], "elements": "O O O Si O O Si Si O O O O O O Si O O Si Si O O O Si O O Si Si Si Si O O O Si Si O O O O O O O O O Si O Si O O O O O O Si Si Si O Si O Si O Si O O Si O Si Si O O O O O O O Hf Hf O O O Hf O O O Hf O Hf Hf O O O O Hf O Hf O O Hf O Hf O Hf O O Hf O Hf O O O O O O Hf O O O O Hf Hf Hf O O O O O Hf O Hf O O O Hf Hf Hf O O Hf O Hf O O O O O Nd O O O O O O Nd O W W O O O O O W O O O Nd O Nd O W O", "tags": "01010100010011000111100111110000001010000111001100110011100000001111001121211112211112222111111121111222212212222111221122211112121121122122112111111111111111111111111111", "positions_angstrom": [[1.491, 1.993, 8.827], [2.407, 3.921, 10.549], [9.067, 2.102, 5.321], [3.238, 8.046, 11.888], [9.126, 8.83, 7.478], [3.792, 9.149, 14.667], [10.117, 4.784, 8.202], [3.852, 3.66, 6.49], [1.049, 8.034, 7.545], [5.483, 3.495, 11.434], [8.272, 7.332, 5.478], [5.706, 0.946, 8.048], [6.765, 1.876, 9.979], [0.277, 10.206, 8.979], [5.2, 6.271, 7.104], [8.322, 10.027, 5.283], [3.523, 3.583, 8.05], [0.529, 1.1, 9.761], [9.629, 3.565, 10.832], [10.357, 3.801, 12.278], [7.492, 8.061, 11.395], [2.605, 4.09, 5.577], [10.39, 8.672, 8.481], [9.757, 2.076, 10.17], [8.062, 3.915, 11.05], [5.371, 1.98, 10.848], [6.021, 7.522, 11.102], [6.677, 4.56, 11.594], [1.323, 4.971, 5.952], [8.034, 4.657, 5.674], [4.728, 7.453, 6.098], [4.507, 6.543, 8.552], [7.152, 0.854, 8.799], [3.943, 8.838, 6.394], [5.471, 8.411, 9.846], [4.949, 4.838, 6.4], [10.15, 4.702, 9.789], [9.481, 3.463, 7.498], [6.614, 1.457, 5.602], [8.233, 0.871, 7.58], [0.058, 4.29, 5.212], [7.716, 10.04, 9.628], [0.727, 10.055, 13.583], [4.079, 7.956, 9.158], [1.112, 4.947, 7.58], [1.286, 8.006, 5.933], [1.195, 0.811, 11.201], [3.98, 1.895, 10.01], [4.82, 10.1, 5.968], [6.773, 6.34, 7.365], [4.403, 5.919, 15.803], [9.675, 8.1, 9.842], [9.26, 3.594, 5.881], [5.319, 1.043, 6.457], [2.829, 2.897, 9.374], [2.957, 7.786, 10.302], [1.76, 0.266, 12.581], [9.29, 6.03, 7.563], [9.034, 8.709, 5.854], [0.013, 8.662, 5.204], [8.076, 6.075, 6.482], [2.578, 8.879, 5.544], [1.52, 6.485, 5.455], [8.101, 0.973, 5.957], [2.243, 7.098, 12.701], [6.506, 6.707, 18.464], [8.517, 9.022, 10.598], [4.888, 1.238, 18.009], [3.565, 8.89, 7.973], [4.25, 2.17, 6.061], [2.935, 9.628, 12.189], [2.725, 1.334, 13.332], [7.155, 5.046, 23.605], [7.368, 6.068, 17.271], [4.443, 5.284, 23.705], [5.025, 8.649, 20.096], [4.238, 4.307, 17.865], [2.34, 5.839, 18.73], [4.995, 1.15, 15.338], [4.56, 1.381, 23.744], [8.467, -0.068, 23.747], [6.188, -0.136, 20.266], [0.784, 1.452, 18.174], [9.241, 7.562, 20.119], [6.829, 2.965, 17.805], [7.224, 6.974, 22.918], [1.661, 3.24, 22.136], [5.521, 6.996, 24.138], [0.241, 3.164, 23.724], [2.2, 10.967, 16.21], [1.226, 9.979, 20.282], [10.189, 0.802, 19.746], [8.879, 1.205, 13.674], [2.212, 7.901, 19.11], [8.69, 0.865, 21.344], [9.647, 8.151, 14.427], [9.817, 8.754, 23.54], [9.163, 8.077, 17.117], [4.155, 4.82, 19.791], [1.164, 4.031, 17.532], [6.209, 1.726, 19.426], [8.283, 7.732, 24.311], [8.57, 5.857, 21.774], [9.433, 4.783, 23.298], [5.95, 1.63, 22.311], [5.005, 2.727, 16.67], [2.974, 1.79, 22.663], [5.153, 5.071, 21.89], [3.002, 3.102, 16.092], [2.589, 4.696, 23.142], [3.238, 10.173, 23.904], [8.742, 8.687, 21.83], [6.645, 3.552, 22.156], [1.744, 5.681, 15.003], [3.712, 9.349, 21.604], [7.489, 3.22, 20.41], [10.516, 6.443, 23.784], [4.432, 8.61, 23.374], [8.049, 4.226, 18.794], [8.428, 6.936, 15.599], [4.89, 3.331, 24.219], [5.751, 10.191, 23.864], [8.278, 2.971, 23.203], [4.965, 3.006, 20.268], [7.27, 7.695, 19.556], [0.652, 4.722, 19.381], [9.78, 3.237, 19.307], [9.644, 1.476, 23.081], [2.253, 7.666, 17.074], [0.465, 0.026, 23.692], [4.372, 5.103, 13.265], [4.394, 0.29, 13.677], [7.087, 10.291, 22.239], [2.61, 5.332, 16.726], [6.843, 9.535, 17.032], [3.136, 7.024, 23.6], [1.946, -0.106, 22.171], [0.76, 7.017, 20.395], [1.553, 6.501, 22.393], [6.058, 8.445, 21.971], [0.598, 1.588, 21.528], [0.328, 4.78, 21.687], [1.095, 8.47, 22.507], [9.592, 9.324, 19.127], [8.912, 3.474, 14.103], [3.551, 9.37, 18.974], [9.398, 5.8, 19.061], [7.37, 9.562, 13.92], [9.234, 9.779, 11.842], [3.697, 6.992, 20.408], [6.232, 5.385, 19.394], [4.391, 9.659, 16.807], [7.052, 4.791, 13.156], [1.482, 2.086, 16.559], [9.041, 9.936, 13.711], [6.109, 3.864, 15.33], [9.231, 5.274, 15.334], [6.207, 5.928, 10.874], [5.418, 0.902, 12.048], [5.209, 7.616, 18.174], [8.531, 9.801, 17.399], [8.383, 0.815, 18.52], [6.637, 6.894, 14.629], [9.207, -0.053, 15.897], [1.58, 8.061, 14.793], [4.832, 7.788, 12.204], [2.136, 4.725, 12.624], [2.333, 3.894, 20.362], [5.563, 5.416, 14.533], [0.28, 2.466, 15.344]]}, "notes_on_the_results": {"known_limit": "Where our DFT code holds a lanthanide's 4f shell in the core, it uses pslibrary's PAW files with an added f projector. That projector was set by agreement with VASP, so a repeat in VASP isn't wholly independent. "}, "run_times": ["melt and quench of 2 cells with the learned potential PET-MAD, 64 runs (170 atoms): 2,180 to 5,684 s each on 4 vCPUs (AMD EPYC, Intel Xeon).", "r²SCAN relaxation in our DFT code, 128 runs (170 atoms): 143 to 1,262 s each on 16 vCPUs (AMD EPYC, Intel Xeon).", "HSE06 single point in our DFT code, 4 runs (170 atoms): 430 to 771 s each on 16 vCPUs (AMD EPYC, Intel Xeon)."]}